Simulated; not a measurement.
{"formula": "LiYF4", "space_group": "I4_1/a", "property": "the electronic and static permittivities, Born charges and optical vibrations at Γ", "method": {"name": "the dielectric response, starting from the crystal as relaxed in RPBE", "program": "our DFT code", "run_in": "RPBE", "as_run": ["Our DFT code calculated the response to a field and the vibrations at Γ by perturbation theory in RPBE, for the relaxed crystal."], "by_quantity": ["birefringence: RPBE, of the electrons alone, at long wavelengths; in size", "refractive index: RPBE, of the electrons alone, at long wavelengths"], "in_general": "Perturbation theory gives the electronic permittivity and, except in most magnets, the Born charges. Where it can't take the ground state's functional, another stands in. Harmonic vibrations give the ions' part. Against measurements, r²SCAN's electronic permittivity was typically 5% off (HSE06's 2%), at worst 31% high or 66% low, and the top frequency 3%. Across 120 crystals, r²SCAN's static permittivity was typically 4% off below 20, and 21% above. Our DFT code gives the electrons' response and force constants. A repeat uses VASP. Our own scripts take slopes where runs give only forces or Berry phases, impose symmetry and sum rules, find the modes, and apply Gonze and Lee's formulas."}, "notes": ["Our DFT code calculated the response to a field and the vibrations at Γ by perturbation theory in RPBE, for the relaxed crystal."], "values": {"electronic_permittivity": 2.27, "static_permittivity": 9.4, "refractive_index": 1.508, "birefringence": 0.031, "lowest_optical_vibration_at_Γ_in_cm⁻¹": 143, "highest_vibration_at_Γ_without_the_longitudinal_shift_in_cm⁻¹": 414, "highest_vibration_at_Γ_with_the_longitudinal_shift_in_cm⁻¹": 526}, "structure": {"origin_choice": 2, "cell": {"a": 5.316, "c": 10.978}, "sites": [["Li", "4a", 0, 0.25, 0.125], ["Y", "4b", 0, 0.25, 0.625], ["F", "16f", 0.1681, 0.0344, 0.7949]], "relaxed_in": "RPBE", "starting_structure": "a measured one from the Crystallography Open Database"}, "notes_on_the_results": {"notes": ["Electronic permittivity ε∞, with the ions held: 2.24 in the plane of a and b and 2.34 along c, with a mean of 2.27. Well below the gap and above the vibrations, the mean gives a refractive index of 1.508, and the birefringence is 0.031, with the higher index for a field along c.", "Born charges in e, as means over directions: Li +1.12, Y +3.57, F −1.17 (principal values −1.61, −1.16 and −0.74).", "Static permittivity, with the ions free and the cell held: 9.04 in the plane of a and b and 9.98 along c, with a mean of 9.35. Of the 7.08 that the ions add to the mean, 1.93 comes from the vibration at 143 cm⁻¹ (kinetic energy 87% F and 11% Y), 1.30 from that at 194 cm⁻¹ (78% F and 18% Y) and 1.01 from that at 291 cm⁻¹ (79% F and 20% Y). The polar vibrations' mean frequency, weighted by what each adds and taken over inverse squares, is 197 cm⁻¹.", "Optical vibrations at Γ, without the longitudinal shift, run from 143 to 414 cm⁻¹, and number 33. The lowest one's kinetic energy is 87% F and 11% Y, and the highest one's 100% F. With the field that a long polar wave brings, the highest frequency in any direction is 526 cm⁻¹, and that vibration's kinetic energy is 49% Li, 40% F and 12% Y."]}, "run_times": {"this_calculation": ["Our DFT code, RPBE DFPT Γ-point phonons, permittivity and Born charges with their ground state (12 atoms, 75 k-points): 23 s on 16 vCPUs (AMD EPYC)."]}}